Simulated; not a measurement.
{"formula": "Cs2Sb", "space_group": "Pnma", "property": "a calculation that gave no result", "of": "relaxed structure and ground state", "method": {"name": "r²SCAN", "program": "ABINIT 10.8.3", "in_general": "The crystal is relaxed with density functional theory in ABINIT, a plane-wave PAW code, using r²SCAN, a meta-GGA functional, with spin. DFT starts from a learned potential's guess (PET-MAD or PET-OMat) where that lies near the starting structure, and from the starting structure too where the guess goes far. A few collinear magnetic orders are tried wherever a moment survives, and the relaxation keeps the starting symmetry unless such an order lowers it. All this is at 0 K, for perfectly ordered crystals, without zero-point energy, spin–orbit coupling, a Hubbard U or long-range dispersion forces. ABINIT's PAW files are the JTH set, which was made with PBE."}, "notes": ["Its times may leave out other runs that it had begun."], "structure": {"relaxed_in": null, "starting_structure": "a measured one from the Crystallography Open Database", "before_relaxation": {"space_group": "Pnma", "cell": {"a": 15.985, "b": 6.319, "c": 10.995}, "sites": [["Cs", "4c", 0.0065, 0.25, 0.1743], ["Cs", "4c", 0.2044, 0.25, 0.9059], ["Cs", "4c", 0.2561, 0.25, 0.2398], ["Cs", "4c", 0.4393, 0.25, 0.9136], ["Sb", "4c", 0.1618, 0.25, 0.5629], ["Sb", "4c", 0.3436, 0.25, 0.5916]]}}, "notes_on_the_results": {"notes": ["Our own script stopped ABINIT's run of band energies, because its log had been silent for 30 minutes. But ABINIT logs only the first k-point of such a run, so it was probably still working. That is listed as an error, though the stop was ours."]}, "run_times": {"this_calculation": ["ABINIT, r²SCAN single point, 2 runs (24 atoms, 6 k-points, spin-polarised, light settings): 14 to 21 min each on 16 vCPUs.", "The learned potential PET-OMat, finite-difference Hessian to precondition DFT's relaxation, 3 runs (24 atoms): 11 to 13 s each on 4 vCPUs (AMD EPYC), summing to 37 s.", "ABINIT, r²SCAN relaxation, 3 runs (24 atoms): from 28 min (6 k-points, 4 steps) to 83 min (8 k-points, 4 steps) on 16 vCPUs, summing to 2.8 h.", "ABINIT, r²SCAN single point with band energies, unfinished (24 atoms, 24 k-points): 48 min on 16 vCPUs (Intel Xeon).", "Together these used 67 vCPU-hours."]}}